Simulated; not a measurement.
{"material": "amorphous SiO₂/largely crystalline HfO₂ with an oxide layer of 75% Sn and 25% Nb", "family": "dipole layers between amorphous silica and largely crystalline hafnia", "design": {"dopant": "Sn", "codopant": "Nb", "share": 25}, "added_cations_1e14_per_cm2": {"Nb": 1.81, "Sn": 5.44}, "method": "Learned potentials made this structure. NEP89 quenched the two films, and PET-MAD relaxed them, and then, with every mass set to 25 u, melted the middle of the stack at 5000 K, held it at 3200 K for 4.5 ps, cooled it to 1400 K in 9 ps and then to 100 K, and relaxed it. r²SCAN at 500 eV (PAW, Γ point, dipole correction) then relaxed it for up to 12 steps, towards 0.12 eV/Å. Atoms tagged 0 stayed where the potentials put them, and those tagged 2 moved as one body. The undoped stacks' and crystalline oxides' values were calculated beforehand in the DFT code, with the same PAW files. A threshold shift is the vacuum step of a blank, which is the same stack with a layer of HfO₂, less this stack's.", "check_against_measurements": "This method missed its check: for six elements, differences between mean shifts were 0.32 V off, where 0.25 was allowed and predicting no change gives 0.44. That supports a large change's direction, and not its size. The other quantities are unchecked. No measured shift was compared for Nb. No measured shift was compared for Sn.", "limits": "There is no silicon channel, gate metal or fixed charge, and the layer was put at the interface by hand. The potentials have no explicit long-range electrostatics. PET-MAD's energies favour large dipoles more than r²SCAN's do, so it probably exaggerates differences between layers. The slab's free faces can set its gap. The melt's height is fixed by an assumed volume for each oxide, which the added thickness mostly repeats.", "note": "This is one small glass. Its step scatters from glass to glass by 0.6 to 1.2 V, depending on the layer, so only the mean of many is a prediction. A state's shares are as the DFT code divides it among the atoms, and another division would give other shares.", "zero_of_the_shifts": "The blank only adds HfO₂ to HfO₂, which should shift nothing, yet its vacuum step lies 0.26 ± 0.05 V from that of the stack with no layer, for an unknown cause. So the zero of these shifts is unsure by about that much, and those from the blank were mostly more negative than the measured ones. This layer's mean shift is negative from the blank and positive from the stack with no layer, so the calculation doesn't show which way it moves a threshold.", "threshold_shift_of_all_cells_V": {"mean": -0.129, "standard_error": 0.076, "cells": 112, "mean_from_the_stack_with_no_layer": 0.129}, "r2SCAN": {"vacuum_step_hafnia_less_silica_eV": -1.858, "slab_gap_eV": 2.457, "highest_filled_state_shares": {"Si": 0.02, "O": 0.96, "Hf": 0.01, "Sn": 0.01, "Nb": 0.0}, "lowest_empty_state_shares": {"Si": 0.01, "O": 0.46, "Hf": 0.01, "Sn": 0.32, "Nb": 0.2}, "threshold_shift_V": 0.025, "largest_force_left_eV_per_angstrom": 0.117, "dopants": {"Nb": {"effective_coordination_number": 5.27, "oxygen_bond_angstrom": 1.977, "share_of_its_oxygens_on_Si": 0.08, "share_of_its_oxygens_on_Hf": 0.75}, "Sn": {"effective_coordination_number": 5.0, "oxygen_bond_angstrom": 2.026, "share_of_its_oxygens_on_Si": 0.26, "share_of_its_oxygens_on_Hf": 0.63}}, "Si_O_Si_bridges": 42, "oxygens_on_one_Si": 12, "O_O_bonds": 0}, "structure_from_the_learned_potentials": {"cell_angstrom": [10.5, 10.5, 30.0], "elements": "Si O O O O Si O Si O O O O O O O O Si O O O O Si Si O Si Si Si Si O O O O O O O O O Si O O O Si Si O O O Si O Si Si Si Si O O Si O O O O O O O Si Si O O Si Si O Si O O Hf O O O Hf O O Hf O Hf Hf Hf O O O Hf Hf Hf O O O O O O O O O O O Hf O Hf Hf O O O Hf Hf O Hf O Hf O O O O O Hf Hf O O O O O Hf O O O O Hf Hf O Hf O O O O O O O Hf Hf Sn O Sn Nb Sn O O Sn O O O O O Nb O O O O O O Sn Sn O O O", "tags": "1111100110011010000000000111011101111111110010011001101101101011000000012121111111212112121212121221222211211111112122222122211122122111222212221111111111111111111111111", "positions_angstrom": [[2.697, 10.357, 11.332], [5.125, 7.582, 11.907], [8.883, 1.23, 11.66], [6.222, 7.973, 18.519], [4.055, 0.194, 10.544], [8.188, 0.898, 7.065], [1.486, 5.811, 5.417], [6.311, 2.454, 14.845], [2.744, 6.353, 12.024], [5.612, 6.841, 7.413], [10.018, 4.666, 8.676], [8.594, 3.561, 10.659], [9.38, 8.009, 14.647], [2.063, 1.444, 8.036], [8.735, 9.262, 10.657], [3.98, 1.221, 6.088], [5.26, 0.381, 6.659], [0.76, 6.857, 7.732], [5.217, 0.581, 8.259], [10.128, 4.132, 6.169], [8.543, 2.496, 7.392], [6.962, 6.324, 8.212], [1.515, 7.2, 6.326], [6.756, 0.891, 6.253], [4.861, 9.972, 9.367], [1.184, 6.108, 11.737], [9.708, 2.339, 10.796], [0.906, 4.346, 14.207], [9.312, 0.175, 6.091], [7.631, 5.638, 12.07], [0.325, 7.392, 12.316], [2.788, 8.907, 11.967], [3.102, 7.544, 6.539], [10.103, 9.828, 12.87], [5.366, 2.436, 13.515], [6.592, 7.623, 14.738], [6.251, 9.425, 9.968], [1.973, 2.486, 12.444], [1.505, 10.403, 10.255], [10.232, 1.646, 9.395], [6.783, 5.429, 9.575], [4.88, 3.644, 12.541], [1.259, 4.335, 6.13], [4.125, 8.691, 8.674], [1.179, 5.812, 10.134], [7.865, 5.227, 7.346], [2.407, 1.551, 6.406], [3.706, 7.635, 14.087], [0.016, 8.422, 13.516], [0.943, 5.465, 8.553], [9.067, 4.085, 7.425], [7.732, 9.17, 9.386], [2.043, 5.239, 14.908], [0.387, 9.993, 7.956], [8.734, 10.16, 12.025], [2.398, 0.922, 12.496], [1.448, 0.438, 5.71], [0.682, 2.67, 11.452], [5.942, 3.701, 11.292], [7.754, 7.709, 8.644], [8.246, 2.702, 17.184], [8.077, 10.421, 8.411], [7.275, 4.56, 10.886], [3.624, 7.627, 12.475], [0.643, 8.482, 5.773], [5.111, 9.277, 6.334], [0.287, 9.986, 6.332], [4.492, 8.036, 7.217], [2.027, 2.975, 5.672], [0.948, 0.635, 8.957], [1.867, 4.512, 7.633], [3.328, 3.324, 12.054], [8.507, 9.732, 23.045], [8.242, 6.277, 16.974], [4.626, 9.726, 24.531], [8.925, 0.889, 19.03], [10.301, 0.933, 20.474], [5.261, 9.724, 16.075], [1.165, 7.844, 19.032], [2.279, 6.125, 19.462], [6.115, 6.303, 20.524], [5.032, 7.988, 20.528], [0.672, 0.971, 24.142], [2.28, 9.531, 19.232], [7.392, 0.984, 22.762], [3.613, 4.576, 19.076], [8.959, 4.545, 18.852], [5.924, 0.978, 24.156], [8.523, 4.318, 16.239], [3.264, 6.216, 23.051], [0.818, 9.672, 20.706], [1.817, 9.718, 24.569], [8.776, 6.268, 20.833], [4.626, 6.22, 24.533], [4.18, 6.698, 16.602], [1.819, 6.216, 24.57], [1.483, 0.927, 18.989], [7.072, 6.232, 24.583], [1.822, 2.717, 24.569], [3.58, 6.26, 21.004], [4.676, 4.476, 22.568], [0.675, 7.969, 24.146], [4.673, 0.974, 22.57], [0.674, 4.469, 24.145], [4.966, 0.987, 20.294], [0.553, 6.998, 16.499], [4.63, 2.728, 24.524], [3.684, 7.723, 19.011], [2.485, 7.021, 15.495], [10.164, 7.936, 20.481], [1.149, 4.449, 18.898], [7.652, 2.699, 19.07], [5.346, 2.574, 16.155], [10.167, 4.438, 20.452], [9.919, 0.983, 22.558], [3.574, 2.676, 20.963], [9.924, 7.977, 22.562], [4.677, 7.968, 22.573], [9.877, 9.732, 24.516], [5.923, 4.478, 24.158], [8.51, 6.232, 23.051], [6.152, 9.714, 20.469], [7.395, 7.98, 22.765], [7.072, 2.73, 24.578], [7.069, 9.73, 24.575], [8.912, 7.974, 18.778], [5.066, 4.433, 20.423], [8.772, 9.601, 20.836], [2.146, 0.969, 22.754], [9.878, 6.227, 24.524], [0.809, 2.709, 20.708], [8.508, 2.733, 23.047], [3.262, 9.72, 23.052], [8.8, 2.768, 20.849], [7.668, 9.801, 18.992], [4.011, 1.972, 18.67], [9.921, 4.48, 22.562], [2.15, 7.967, 22.761], [7.394, 4.485, 22.767], [2.146, 4.468, 22.756], [2.692, 8.727, 16.854], [9.88, 2.728, 24.518], [5.925, 7.976, 24.16], [3.262, 2.72, 23.047], [1.592, 10.115, 15.904], [6.383, 0.952, 18.581], [4.609, 1.023, 17.011], [4.729, 8.291, 17.312], [2.335, 2.84, 19.334], [0.812, 6.15, 20.834], [6.462, 4.46, 18.854], [7.628, 6.16, 19.038], [7.127, 1.063, 14.952], [2.798, 1.085, 16.04], [3.532, 9.737, 20.86], [4.191, 10.031, 18.384], [4.968, 5.042, 13.363], [9.462, 7.9, 16.609], [7.496, 9.699, 12.945], [7.898, 9.27, 16.747], [0.62, 4.943, 12.709], [10.465, 9.64, 16.843], [10.119, 4.3, 15.156], [7.23, 3.81, 14.86], [6.244, 6.532, 13.152], [7.054, 9.592, 14.895], [1.358, 8.702, 14.453], [1.46, 2.845, 13.938], [6.106, 2.623, 20.58]]}, "structure_after_r2SCAN": {"cell_angstrom": [10.5, 10.5, 30.0], "elements": "Si O O O O Si O Si O O O O O O O O Si O O O O Si Si O Si Si Si Si O O O O O O O O O Si O O O Si Si O O O Si O Si Si Si Si O O Si O O O O O O O Si Si O O Si Si O Si O O Hf O O O Hf O O Hf O Hf Hf Hf O O O Hf Hf Hf O O O O O O O O O O O Hf O Hf Hf O O O Hf Hf O Hf O Hf O O O O O Hf Hf O O O O O Hf O O O O Hf Hf O Hf O O O O O O O Hf Hf Sn O Sn Nb Sn O O Sn O O O O O Nb O O O O O O Sn Sn O O O", "tags": "1111100110011010000000000111011101111111110010011001101101101011000000012121111111212112121212121221222211211111112122222122211122122111222212221111111111111111111111111", "positions_angstrom": [[2.724, 10.276, 11.294], [5.268, 7.392, 11.835], [8.882, 1.146, 11.66], [6.547, 7.687, 18.312], [4.066, 0.217, 10.534], [8.188, 0.898, 7.065], [1.486, 5.811, 5.417], [6.508, 2.23, 14.644], [2.854, 6.244, 11.976], [5.612, 6.841, 7.413], [10.018, 4.666, 8.676], [8.622, 3.494, 10.66], [9.495, 8.01, 14.589], [2.063, 1.444, 8.036], [8.815, 9.214, 10.571], [3.98, 1.221, 6.088], [5.26, 0.381, 6.659], [0.76, 6.857, 7.732], [5.217, 0.581, 8.259], [10.128, 4.132, 6.169], [8.543, 2.496, 7.392], [6.962, 6.324, 8.212], [1.515, 7.2, 6.326], [6.756, 0.891, 6.253], [4.861, 9.972, 9.367], [1.287, 6.028, 11.712], [9.716, 2.268, 10.816], [1.072, 4.248, 14.154], [9.312, 0.175, 6.091], [7.679, 5.518, 12.089], [0.444, 7.303, 12.316], [2.914, 8.783, 11.802], [3.102, 7.544, 6.539], [10.222, 9.766, 12.778], [5.516, 2.23, 13.351], [6.69, 7.426, 14.772], [6.26, 9.428, 9.973], [2.025, 2.334, 12.435], [1.521, 10.372, 10.236], [10.233, 1.628, 9.398], [6.828, 5.421, 9.58], [4.941, 3.481, 12.476], [1.259, 4.335, 6.13], [4.125, 8.691, 8.674], [1.23, 5.776, 10.119], [7.865, 5.227, 7.346], [2.407, 1.551, 6.406], [3.863, 7.58, 13.966], [0.156, 8.386, 13.464], [0.943, 5.465, 8.553], [9.067, 4.085, 7.425], [7.734, 9.165, 9.365], [2.258, 5.113, 14.795], [0.387, 9.993, 7.956], [8.827, 10.054, 11.958], [2.413, 0.761, 12.522], [1.448, 0.438, 5.71], [0.698, 2.537, 11.493], [5.958, 3.649, 11.207], [7.754, 7.709, 8.644], [8.533, 2.413, 16.987], [8.077, 10.421, 8.411], [7.309, 4.504, 10.856], [3.753, 7.527, 12.351], [0.643, 8.482, 5.773], [5.111, 9.277, 6.334], [0.287, 9.986, 6.332], [4.492, 8.036, 7.217], [2.027, 2.975, 5.672], [0.948, 0.635, 8.957], [1.867, 4.512, 7.633], [3.386, 3.149, 12.018], [8.984, 9.393, 22.864], [8.477, 6.035, 16.865], [5.103, 9.386, 24.351], [9.356, 0.6, 18.849], [10.737, 0.598, 20.291], [5.501, 9.522, 15.869], [1.556, 7.494, 18.85], [2.71, 5.8, 19.287], [6.556, 5.998, 20.34], [5.447, 7.688, 20.337], [1.15, 0.631, 23.962], [2.697, 9.185, 19.045], [7.869, 0.644, 22.581], [4.033, 4.248, 18.907], [9.374, 4.238, 18.676], [6.401, 0.639, 23.975], [8.661, 4.074, 16.098], [3.741, 5.877, 22.87], [1.263, 9.338, 20.52], [2.294, 9.379, 24.389], [9.229, 5.933, 20.664], [5.104, 5.88, 24.352], [4.364, 6.462, 16.459], [2.296, 5.876, 24.389], [1.907, 0.594, 18.781], [7.549, 5.892, 24.403], [2.299, 2.378, 24.388], [4.039, 5.934, 20.808], [5.154, 4.136, 22.387], [1.152, 7.63, 23.966], [5.15, 0.634, 22.39], [1.151, 4.129, 23.965], [5.395, 0.663, 20.12], [0.76, 6.802, 16.273], [5.107, 2.388, 24.344], [4.068, 7.441, 18.833], [2.705, 6.885, 15.379], [10.596, 7.619, 20.306], [1.573, 4.123, 18.715], [8.07, 2.361, 18.907], [5.577, 2.322, 15.981], [10.609, 4.103, 20.265], [10.396, 0.643, 22.378], [4.009, 2.34, 20.781], [10.401, 7.638, 22.382], [5.154, 7.629, 22.392], [10.354, 9.393, 24.336], [6.4, 4.139, 23.977], [8.987, 5.892, 22.87], [6.587, 9.388, 20.31], [7.872, 7.641, 22.585], [7.55, 2.39, 24.397], [7.546, 9.39, 24.394], [9.26, 7.662, 18.639], [5.49, 4.106, 20.241], [9.24, 9.306, 20.661], [2.623, 0.629, 22.574], [10.355, 5.887, 24.343], [1.256, 2.373, 20.525], [8.985, 2.393, 22.866], [3.74, 9.38, 22.872], [9.256, 2.444, 20.674], [8.057, 9.541, 18.822], [4.436, 1.674, 18.505], [10.398, 4.141, 22.381], [2.627, 7.628, 22.58], [7.871, 4.146, 22.586], [2.623, 4.128, 22.575], [2.962, 8.572, 16.769], [10.357, 2.389, 24.338], [6.402, 7.636, 23.979], [3.739, 2.381, 22.867], [1.765, 9.964, 15.917], [6.811, 0.661, 18.471], [4.844, 0.752, 16.796], [5.099, 8.023, 17.115], [2.759, 2.518, 19.15], [1.256, 5.811, 20.657], [6.871, 4.146, 18.67], [8.045, 5.824, 18.915], [7.358, 0.859, 14.74], [3.009, 0.906, 15.929], [3.977, 9.4, 20.683], [4.622, 9.743, 18.219], [5.015, 4.834, 13.382], [9.702, 7.677, 16.535], [7.629, 9.44, 12.853], [8.144, 9.088, 16.662], [0.748, 4.84, 12.665], [10.704, 9.369, 16.904], [10.286, 4.237, 15.1], [7.414, 3.593, 14.673], [6.268, 6.341, 13.182], [7.329, 9.377, 14.804], [1.505, 8.655, 14.384], [1.57, 2.724, 13.938], [6.536, 2.318, 20.417]]}, "run_times": ["melt and quench of 2 cells with the learned potential PET-MAD, 64 runs (169 atoms): 3,264 to 5,570 s each on 4 vCPUs (AMD EPYC, Intel Xeon).", "r²SCAN relaxation, 126 runs (169 atoms): 157 to 1,310 s each on 16 vCPUs (AMD EPYC, Intel Xeon).", "HSE06 single point, 3 runs (169 atoms): 434 to 859 s each on 16 vCPUs (AMD EPYC, Intel Xeon)."]}